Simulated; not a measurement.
{"formula": "Cs4TlF5", "space_group": "I4", "property": "refractive index and optical absorption", "method": {"name": "r²SCAN by independent particles, moved to HSE06's gap, without excitons, local fields, phonons or spin–orbit coupling", "program": "dft", "known_error": "In our tests on 54 crystals with direct gaps over 1.2 eV, it missed the refractive index measured below the gap by 3% on average, while Abbe numbers were about a quarter too high, and absorption near the edge was often only half the measured."}, "notes": ["The onsets share the error of HSE06's gap. In our tests on ten halides of Tl or Pb, HSE06 without spin–orbit coupling missed the measured gap by 0.3 eV on average, either way.", "In our tests on five halides of Tl or Pb, HSE06's gap with the coupling was 0.4 to 1.0 eV narrower than the measured one.", "Coordinates of k are in the reciprocal axes of the conventional cell.", "The remaining notes are on the crystal's structure and ground state.", "Without spin–orbit coupling, the gap in r²SCAN of a halide of Tl or Pb is typically about 10% too narrow.", "With spin–orbit coupling a gap in r²SCAN is usually too narrow, so it needn't be nearer the real one than the gap without."], "caution": "Some of these results are doubtful; see the notes after them.", "structure": {"cell": {"a": 9.288, "c": 6.036}, "sites": [["Cs", "8c", 0.0994, 0.2966, 0], ["Tl", "2a", 0, 0, 0.5167], ["F", "2a", 0, 0, 0.1236], ["F", "8c", 0.0939, 0.2889, 0.4974]], "relaxed_in": "r²SCAN", "starting_structure": "a calculated one from the Alexandria database"}, "values": {"refractive_index_at_long_wavelengths": 1.62, "electronic_permittivity": 2.61, "refractive_index_at_589_nm": 1.64, "birefringence_at_long_wavelengths": 0.003, "birefringence_at_589_nm": 0.003, "abbe_number": 43, "onset_of_direct_absorption_at_1_per_μm_eV": 5.99, "onset_above_band_gap_eV": 0.1, "onset_of_direct_absorption_at_10_per_μm_eV": 5.99, "direct_absorption_at_589_nm_per_μm": 0, "efficiency_of_an_ideal_solar_cell_0.5_μm_thick_by_direct_absorption_percent": 0.0}, "ground_state": {"method": "r²SCAN", "program": "dft", "energy_above_hull_meV_per_atom": 12, "magnetic_order": "none"}, "notes_on_the_results": {"notes": ["Every transition is moved up by 0.73 eV, which makes the least direct gap 5.99 eV, as in HSE06. The band gap in HSE06 is 5.89 eV, and without phonons nothing is absorbed between the two.", "The transition across r²SCAN's least direct gap, at the zone-boundary point k = (0.5, 0, 0.5), is allowed: its Kane energy 2|p|²/m is 2.22 eV, as a mean over polarisations (0.44 across c and 5.8 along c).", "Up to 13 eV, the mean ε₂, smoothed by 0.1 eV, has 5 peaks, of which the lowest in energy and the most prominent are 2.8 at 6.4 eV, 2.0 at 7.8 eV, 2.2 at 10.3 eV and 2.8 at 12.7 eV.", "Spin–orbit coupling, which is left out, narrows the least direct gap by 0.37 eV, and may move the onsets by as much."]}, "run_times": {"this_property": ["HSE06 single point with band energies (10 atoms, 3×3×3 k-mesh, bands at 5 k-points): 29 s on 16 vCPUs (Intel Xeon).", "r²SCAN single point with independent-particle optics (10 atoms, 81 k-points, 90 bands, k·p interpolation between the k-points): 33 s on 4 vCPUs (AMD EPYC).", "r²SCAN single point with independent-particle optics (10 atoms, 81 k-points, 1 k-point for the optics, 27 empty bands): 13 s on 4 vCPUs (AMD EPYC).", "Together these used 11 vCPU-minutes."]}}